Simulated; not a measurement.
{"series": "Loss of thf from MF4(thf) as a neutral molecule, in the gas", "what_changes": "the central atom, M", "about": "These values are gathered from the members' own records, and the series may have further members that aren't given here. A pair of members is compared in the methods that have both. The methods disagree on it if two put it in opposite orders, each by more than any stated margin, and it's otherwise too close to tell if one is within that margin. Signs are counted likewise. A percentage is null where the mean size is within the margin. Agreement between methods doesn't show that they're right.", "quantities": [{"quantity": "the reaction's enthalpy at 298 K, in kJ/mol", "methods_and_checks": ["Single points, in Gaussian bases, on PBE0-D3(BJ) structures, with shared vibrational and spin–orbit terms. CCSD(T) is in a triple-zeta basis, with MP2's correction to quadruple zeta. A member may never have been made. The check that follows covers only the members that are marked as within it. On 25 measured binding enthalpies of neutral ligands (mostly CO on transition metals, and amines and ethers on group 13), ωB97M-V is off by a mean of 13 kJ/mol (12%), and misses the marks that were set beforehand."], "members": [{"member": "TiF4(thf)", "ωB97M-V": 68.9, "PBE0-D3(BJ)": 62.0, "r²SCAN-D4": 68.4, "ωB97M(2)": 71.1, "CCSD(T)": 78.9}, {"member": "ZrF4(thf)", "ωB97M-V": 94.3, "PBE0-D3(BJ)": 85.1, "r²SCAN-D4": 90.4, "ωB97M(2)": 94.9, "CCSD(T)": 98.9}, {"member": "HfF4(thf)", "ωB97M-V": 99.9, "PBE0-D3(BJ)": 89.5, "r²SCAN-D4": 95.4, "ωB97M(2)": 101.9, "CCSD(T)": 102.2}, {"member": "SiF4(thf)", "ωB97M-V": 28.6, "PBE0-D3(BJ)": 21.3, "r²SCAN-D4": 27.7, "ωB97M(2)": 24.2, "CCSD(T)": 22.0}, {"member": "GeF4(thf)", "ωB97M-V": 58.0, "PBE0-D3(BJ)": 48.9, "r²SCAN-D4": 59.6, "ωB97M(2)": 55.4, "CCSD(T)": 55.1}, {"member": "SnF4(thf)", "ωB97M-V": 101.7, "PBE0-D3(BJ)": 92.6, "r²SCAN-D4": 103.6, "ωB97M(2)": 101.2, "CCSD(T)": 102.5}], "agreement": {"margin": 4.0, "all methods": {"on_each_member's_sign": {"agree": 6, "disagree": 0}, "on_each_pair's_order": {"agree": 12, "disagree": 0, "too_close_to_tell": 3}}, "PBE0-D3(BJ) against ωB97M-V": {"on_each_member's_sign": {"agree": 6, "disagree": 0}, "on_each_pair's_order": {"agree": 14, "disagree": 0, "too_close_to_tell": 1}, "mean_difference": -8.67, "mean_absolute_difference_as_percent_of_the_mean_size": 11.5, "mean_absolute_difference_in_changes_between_members_as_percent_of_their_mean_size": 4.5}, "r²SCAN-D4 against ωB97M-V": {"on_each_member's_sign": {"agree": 6, "disagree": 0}, "on_each_pair's_order": {"agree": 14, "disagree": 0, "too_close_to_tell": 1}, "mean_difference": -1.05, "mean_absolute_difference_as_percent_of_the_mean_size": 2.9, "mean_absolute_difference_in_changes_between_members_as_percent_of_their_mean_size": 9.5}, "ωB97M(2) against ωB97M-V": {"on_each_member's_sign": {"agree": 6, "disagree": 0}, "on_each_pair's_order": {"agree": 14, "disagree": 0, "too_close_to_tell": 1}, "mean_difference": -0.45, "mean_absolute_difference_as_percent_of_the_mean_size": 2.7, "mean_absolute_difference_in_changes_between_members_as_percent_of_their_mean_size": 9.3}, "CCSD(T) against ωB97M-V": {"on_each_member's_sign": {"agree": 6, "disagree": 0}, "on_each_pair's_order": {"agree": 12, "disagree": 0, "too_close_to_tell": 3}, "mean_difference": 1.37, "mean_absolute_difference_as_percent_of_the_mean_size": 6.0, "mean_absolute_difference_in_changes_between_members_as_percent_of_their_mean_size": 20.7}}}, {"quantity": "the length of the bond that breaks, in Å", "methods_and_checks": ["Relaxed in PBE0-D3(BJ), in the DFT code. On 33 measured gas-phase bond lengths, PBE0-D3(BJ) is off by a mean of 0.009 Å (0.5%), and passes the marks that were set beforehand."], "members": [{"member": "TiF4(thf)", "PBE0-D3(BJ)": 2.222}, {"member": "ZrF4(thf)", "PBE0-D3(BJ)": 2.325}, {"member": "HfF4(thf)", "PBE0-D3(BJ)": 2.298}, {"member": "SiF4(thf)", "PBE0-D3(BJ)": 2.151}, {"member": "GeF4(thf)", "PBE0-D3(BJ)": 2.112}, {"member": "SnF4(thf)", "PBE0-D3(BJ)": 2.203}]}]}